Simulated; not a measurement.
{"formula": "Ca2GeSi2", "space_group": "C2/m", "property": "Bader charges", "method": {"name": "r²SCAN, with Bader's analysis of the density", "program": "our DFT code", "known_error": "In our tests on over 100 crystals, our DFT code's and VASP's mean charges of an element differed by 0.01 e in the median, and by about 0.3 e at most, in perchlorates, where our DFT code's match a calculation with all the electrons."}, "notes": ["Sites are numbered by element in the order of the structure's list, and are given only where an element's atoms differ by 0.05 e or more.", "A Bader charge is not an oxidation state: in a salt it's usually smaller, and in an alloy it also counts how the atoms share the space.", "Our own script averages the atoms' charges, and gives any maximum of the density on a bond between two like atoms of a non-metal or metalloid to those atoms.", "Electrons between the atoms, as in an electride, count as an atom's unless the density has a maximum there."], "values": {"mean_charges_e": {"Ca": 1.35, "Ge": -0.92, "Si": -0.89}, "charges_of_unlike_sites_e": {"Si1": -0.62, "Si2": -1.17}, "mean_basin_volumes_Å3": {"Ca": 14.7, "Ge": 27.2, "Si": 28.3}}, "structure": {"cell": {"a": 11.384, "b": 4.35, "c": 10.127, "beta": 115.38}, "sites": [["Ca", "4i", 0.1088, 0, 0.4104], ["Ca", "4i", 0.2728, 0, 0.8421], ["Ge", "4i", 0.478, 0, 0.1996], ["Si", "4i", 0.065, 0, 0.9372], ["Si", "4i", 0.3966, 0, 0.3892]], "relaxed_in": "r²SCAN", "starting_structure": "a calculated one from the Alexandria database"}, "ground_state": {"method": "r²SCAN", "program": "our DFT code", "energy_above_hull_meV_per_atom": 96, "magnetic_order": "none"}, "run_times": {"this_property": ["Our DFT code, r²SCAN single point with Bader charges (10 atoms, 480 k-points): 14 s on 16 vCPUs (Intel Xeon)."]}}